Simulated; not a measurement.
{"formula": "Sr2YCu3O7", "space_group": "Pmmm", "property": "electric field gradients and quadrupole couplings", "method": {"name": "r²SCAN", "program": "dft", "known_error": "In our tests on 74 crystals, none a known magnet or with a U, 83 quadrupole couplings lay typically 10% from the measured ones, but small ones can be far off, and in four salts with nearly degenerate d orbitals Fe's Mössbauer splittings were mostly 1.6 to 3 times too large."}, "notes": ["The gradients are for atoms at rest. Vzz is the tensor's principal value of largest size. A coupling is the size of eQVzz/h, for the isotope's tabulated quadrupole moment Q (Stone, IAEA, INDC(NDS)-0833, 2021). A site's number counts its element's sites in the structure's order.", "The gradients are those of the magnetic state, whose order, uneven filling of the orbitals or slight distortion can give a site a gradient or an asymmetry that the structure's symmetry forbids. Where it makes a site's atoms differ, the largest is given. An NQR line leaves out the hyperfine field of that order, which would split it.", "The remaining notes are on the crystal's structure and ground state.", "Without a U, r²SCAN can turn an insulating oxide or halide with moments into a metal.", "r²SCAN can give a metal moments that are too large, or that the real one lacks, and can choose the wrong order."], "caution": "Some of these results are doubtful; see the notes after them.", "values": {"sites": {"Sr": {"Vzz_1e21_V_per_m2": 5.31, "asymmetry": 0.86, "isotope": "87Sr", "quadrupole_coupling_size_MHz": 39.2, "highest_NQR_line_MHz": 6.12}, "Y": {"Vzz_1e21_V_per_m2": -3.69, "asymmetry": 0.27}, "Cu1": {"Vzz_1e21_V_per_m2": 5.96, "asymmetry": 0.45, "Vzz_axis": "along b (towards a neighbouring O)", "isotope": "63Cu", "quadrupole_coupling_size_MHz": 31.7, "highest_NQR_line_MHz": 16.4}, "Cu2": {"Vzz_1e21_V_per_m2": -8.34, "asymmetry": 0.09, "Vzz_axis": "along c", "isotope": "63Cu", "quadrupole_coupling_size_MHz": 44.4, "highest_NQR_line_MHz": 22.2}, "O1": {"Vzz_1e21_V_per_m2": 17.0, "asymmetry": 0.51, "isotope": "17O", "quadrupole_coupling_size_MHz": 10.5, "highest_NQR_line_MHz": 3.02}, "O2": {"Vzz_1e21_V_per_m2": 11.3, "asymmetry": 0.3, "isotope": "17O", "quadrupole_coupling_size_MHz": 7.02, "highest_NQR_line_MHz": 2.07}, "O3": {"Vzz_1e21_V_per_m2": 11.5, "asymmetry": 0.27, "isotope": "17O", "quadrupole_coupling_size_MHz": 7.13, "highest_NQR_line_MHz": 2.11}, "O4": {"Vzz_1e21_V_per_m2": 11.5, "asymmetry": 0.38, "isotope": "17O", "quadrupole_coupling_size_MHz": 7.14, "highest_NQR_line_MHz": 2.08}}}, "structure": {"cell": {"a": 3.7, "b": 3.84, "c": 11.362}, "sites": [["Sr", "2q", 0, 0, 0.3199], ["Y", "1a", 0, 0, 0], ["Cu", "1h", 0.5, 0.5, 0.5], ["Cu", "2t", 0.5, 0.5, 0.1506], ["O", "1d", 0.5, 0, 0.5], ["O", "2r", 0, 0.5, 0.1243], ["O", "2s", 0.5, 0, 0.1292], ["O", "2t", 0.5, 0.5, 0.3379]], "relaxed_in": "r²SCAN", "starting_structure": "a calculated one from the Materials Project"}, "ground_state": {"method": "r²SCAN", "program": "dft", "energy_above_hull_meV_per_atom": 19, "magnetic_order": "antiferromagnetic"}, "notes_on_the_results": {"notes": ["By Löwdin's projections, Cu1's d orbitals hold 9.26 electrons, and dxy + dx²−y² − (dxz + dyz)/2 − dz² is +0.22, with z along the axis of Vzz; Cu2's d orbitals hold 9.28 electrons, and dxy + dx²−y² − (dxz + dyz)/2 − dz² is −0.45, with z along the axis of Vzz. These counts move charge from anions to cations, so they compare only between sites with like neighbours, and to about 0.03 electron. A positive imbalance makes Vzz more positive, but uneven p orbitals, which aren't counted, often outweigh it.", "At Sr, Y, O1, O2, O3 and O4, a coarser mesh of k-points may change the gradient by up to a quarter, or by 0.04 × 10²¹ V/m² where it is small.", "Where the asymmetry is near 1, Vzz's sign and axis say little.", "The remaining notes are on the crystal's structure and ground state.", "Learned potentials relaxed some other structures of this formula and put them higher, and DFT didn't calculate them, so one may still be lower."]}, "run_times": {"this_property": ["r²SCAN single point with electric field gradients, 2 runs (26 atoms, spin-polarised): 45 s (189 k-points) and 76 s (384 k-points) on 16 vCPUs (AMD EPYC).", "r²SCAN single point (26 atoms, 297 k-points, spin-polarised): 75 s on 16 vCPUs (AMD EPYC).", "Together these used 52 vCPU-minutes."]}}